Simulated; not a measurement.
{"formula": "RbBaCrO4", "space_group": "Pnma", "property": "Bader charges", "method": {"name": "r²SCAN+U (U = 1 eV on Cr), with Bader's analysis of the density", "program": "our DFT code", "known_error": "In our tests on over 100 crystals, our DFT code's and VASP's mean charges of an element differed by 0.01 e in the median, and by about 0.3 e at most, in perchlorates, where our DFT code's match a calculation with all the electrons."}, "notes": ["A Bader charge is not an oxidation state: in a salt it's usually smaller, and in an alloy it also counts how the atoms share the space.", "Our own script averages the atoms' charges, and gives any maximum of the density on a bond between two like atoms of a non-metal or metalloid to those atoms.", "The remaining notes are on the crystal's structure and ground state.", "r²SCAN+U can choose the wrong magnetic order, or give one to a crystal that really has none."], "caution": "The crystal's structure or ground state is in some doubt; see the notes after the results.", "values": {"mean_charges_e": {"Rb": 0.85, "Ba": 1.64, "Cr": 2.05, "O": -1.13}, "mean_basin_volumes_Å3": {"Rb": 24.0, "Ba": 23.9, "Cr": 7.5, "O": 16.4}}, "structure": {"cell": {"a": 7.884, "b": 5.899, "c": 10.393}, "sites": [["Rb", "4c", 0.1552, 0.25, 0.084], ["Ba", "4c", 0.4937, 0.25, 0.8069], ["Cr", "4c", 0.2293, 0.25, 0.4167], ["O", "4c", 0.0152, 0.25, 0.4259], ["O", "4c", 0.3007, 0.25, 0.5717], ["O", "8d", 0.2027, 0.5156, 0.8365]], "relaxed_in": "r²SCAN+U (U = 1 eV on Cr)", "starting_structure": "a guess, made by putting other elements into another crystal's structure, and relaxing or resizing it with learned potentials"}, "ground_state": {"method": "r²SCAN+U", "program": "our DFT code", "energy_above_hull_meV_per_atom": 0, "magnetic_order": "ferromagnetic", "kind_of_order_is_decided_in_this_method": false}, "notes_on_the_results": {"notes": ["The remaining notes are on the crystal's structure and ground state.", "The magnetic order is undecided, since the lowest states are too close to rank with confidence.", "The gap depends on the order: in r²SCAN+U and on the same k-points, another state, with opposed spins and no net moment, has a gap that is 0.29 eV wider.", "In our tests on oxides of tetravalent or pentavalent Cr, so narrow a gap in r²SCAN with a U was typically a quarter of HSE06's. So it may be several times too narrow, though the only one that we could set against measurement was too wide."]}, "run_times": {"this_property": ["Our DFT code, r²SCAN+U single point with Bader charges (28 atoms, 96 k-points, spin-polarised): 60 s on 16 vCPUs (Intel Xeon)."]}}